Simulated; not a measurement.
{"formula": "Ba3Fe2InO8", "space_group": "P-3m1", "property": "magnetic ordering temperature, exchange couplings and magnons", "method": {"name": "r²SCAN+U (U = 2.5 eV on Fe) fit to collinear orders' energies, with a classical Monte Carlo", "program": "The DFT code and UppASD 6.0.2", "known_error": "On oxides and fluorides with a U it was mostly too low, and came within a quarter of the measured ordering temperature for 7 of 9 in our first test but only 1 of 11 in a second, where it gave 0.1 to 2 times the measured one, and it was far too high for a ferromagnetic iodide."}, "notes": ["The couplings are from the energies of collinear orders, with the relaxed crystal held. 13 runs were made, in cells of up to 28 atoms. The k-meshes have 90 to 240 points. The order's distortion, which is averaged out of the structure, is left out of these runs too. It lowers the calculated order, so the model can understate that order's stability and its ordering temperature.", "The Curie–Weiss temperature is much rougher than an ordering temperature, and can have the wrong sign where couplings compete.", "A coupling's neighbours are the number of such pairs that an atom of its first site has, on average.", "With the same couplings, quantum spins S would have mean-field and Curie–Weiss temperatures (S + 1)/S times as large as these classical ones.", "With a U the couplings and magnons may still be too strong. Classical spins order too low, which can hide that in the temperature.", "The remaining notes are on the crystal's structure and ground state.", "In our tests on oxides, the gap in r²SCAN with a U missed measured ones by 0.5 eV on average, and was about as often too wide as too narrow.", "r²SCAN+U can choose the wrong magnetic order, or give one to a crystal that really has none."], "caution": "Some of these results are doubtful; see the notes after them.", "structure": {"cell": {"a": 5.861, "c": 7.47}, "sites": [["Ba", "1a", 0, 0, 0], ["Ba", "2d", "1/3", "2/3", 0.3448], ["Fe", "2d", "1/3", "2/3", 0.7815], ["In", "1b", 0, 0, 0.5], ["O", "2d", "1/3", "2/3", 0.0176], ["O", "6i", 0.1666, 0.8334, 0.6782]], "relaxed_in": "r²SCAN+U (U = 2.5 eV on Fe)", "starting_structure": "a calculated one from the Alexandria database"}, "values": {"neel_temperature_K": 90, "mean_field_temperature_K": 187, "curie_weiss_temperature_K": 59, "model_keeps_the_order": true, "magnon_bandwidth_meV": 41, "fastest_magnon_speed_km_per_s": 9.6, "mean_spins_with_what_they_induce_μB": {"Fe": 4.5}, "chief_couplings": [{"pair": "Fe–Fe", "distance_Å": 5.4, "neighbours": 3, "spins": "67% opposed", "J_meV": -2.0}, {"pair": "Fe–Fe", "distance_Å": 5.86, "neighbours": 6, "spins": "67% opposed", "J_meV": -3.1}, {"pair": "Fe–Fe", "distance_Å": 7.97, "neighbours": 3, "spins": "parallel", "J_meV": 13.3}]}, "ground_state": {"method": "r²SCAN+U", "program": "dft", "energy_above_hull_meV_per_atom": 74, "magnetic_order": "antiferromagnetic"}, "notes_on_the_results": {"notes": ["They are fitted to E = −Σ J e·e over pairs of unit vectors, so a positive J favours parallel spins. There are 6 couplings, out to 8.0 Å, which take in those of longer bonds. Of the couplings, 3 are too small to tell from none, and taken as none. The fit misses the energies by 1.6 meV per spin, where those energies span 51 meV per spin. So large a misfit could hide weak couplings that matter, so the results are rough. In this method it is a metal, whose couplings can reach much further than these cells show, so the fit is rougher than an insulator's.", "All of one atom's couplings add up to: Fe +48.3 meV. In such a sum each counts as positive where it favours this order. In the model, parallel spins lie 16 meV per spin above this order, with the structure held.", "In the model this order is stable against every small turn, so no spiral, canting or other order lies lower.", "In one direction its order has next to no stiffness, since its layers or chains are hardly coupled or since couplings cancel, and a lone layer or chain of such spins never quite orders. So the Monte Carlo's figure is only an estimate: the temperature at which the order spreads across the finite sample that was simulated, or across one of its layers. Whether and where the real crystal orders would depend on its anisotropy and on quantum fluctuations, which are left out.", "The magnons are from linear spin-wave theory without anisotropy. The long waves' speed in the slowest direction couldn't be settled. The higher magnons would be broadened by the electrons' spin flips.", "The remaining notes are on the crystal's structure and ground state.", "In its magnetic order, a distortion strains the crystal by up to 1.1% and shifts atoms by up to 0.07 Å, which is averaged out in the structure that is given."]}, "run_times": {"this_property": ["r²SCAN+U single point, 13 runs (spin-polarised): from 23 s (28 atoms, 96 k-points) to 2.6 min (28 atoms, 144 k-points) on 16 vCPUs (Intel Xeon), summing to 13 min.", "UppASD, classical Heisenberg Monte Carlo temperature scan with the model's ground state and spin waves (4 spins and 24 couplings per cell, supercells of some thousands of spins): 62 s on 16 vCPUs (AMD EPYC).", "Together these used 3.8 vCPU-hours."]}}